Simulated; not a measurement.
{"formula": "ScCu6Al", "space_group": "Pm-3", "property": "relaxed structure and formation energy", "method": {"name": "r²SCAN", "program": "dft", "known_error": "On alloys and other crystals with few anions or none in our tests, it missed measured formation enthalpies by 0.05 eV per atom and volumes by 1.5% on average. Its competing phases and elements may have used any of our builds. Put on one zero, their energies agreed within 0.13 meV per atom in nine of ten, but about one magnetic run in fifty ended in another state."}, "notes": ["A learned potential took the relaxation's first steps, and DFT finished it. No distortion of lower symmetry was looked for, except any that an order of spins or orbitals brings, so the crystal may be unstable against one.", "The hull is built from a list of measured and predicted phases of these elements, in the same method. Most of those were relaxed by a learned potential and then loosely by DFT, which in a few left the potential's cell as it was.", "In our tests the cohesive energies of 22 transition metals missed by 0.4 eV per atom on average, and a compound carries its elements' errors in proportion.", "The states at the Fermi level are averaged over about 0.1 eV.", "The formation energy is relative to hcp Sc (ferromagnetic in r²SCAN, unlike the real metal; the moments lower that metal by about 40 meV per Sc atom), fcc Cu and fcc Al.", "Our list of phases has no other structure of this formula, so none was compared."], "structure": {"cell": {"a": 4.71}, "sites": [["Sc", "1a", 0, 0, 0], ["Cu", "6f", 0.2548, 0, 0.5], ["Al", "1b", 0.5, 0.5, 0.5]], "relaxed_in": "r²SCAN", "before_relaxation": {"source": "a calculated one from the Alexandria database", "space_group": "Pm-3", "cell": {"a": 4.766}, "sites": [["Sc", "1a", 0, 0, 0], ["Cu", "6f", 0.2545, 0, 0.5], ["Al", "1b", 0.5, 0.5, 0.5]]}}, "values": {"formation_energy_eV_per_atom": -0.126, "energy_above_hull_meV_per_atom": 106, "cohesive_energy_eV_per_atom": 4.0, "band_gap_eV": 0.0, "states_at_fermi_level_per_eV_per_atom": 0.21, "unenhanced_sommerfeld_coefficient_mJ_per_K2_per_mol_of_atoms": 0.49, "density_g_per_cm3": 7.2, "volume_Å3_per_atom": 13.06, "magnetic_order": "none", "dimensions_of_bonding": 3, "is_polar": false, "nearest_neighbours_Å": {"Cu–Cu": 2.31, "Cu–Al": 2.62, "Sc–Cu": 2.64}, "neighbours": {"Sc": "12 Cu at 2.64 Å [icosahedron]", "Cu": "10 Cu (1 at 2.31, 1 at 2.40 and 8 at 2.88 Å), 2 Al at 2.62 Å and 2 Sc at 2.64 Å", "Al": "12 Cu at 2.62 Å [icosahedron]"}, "lowest_mixture_of_other_formulas": [{"formula": "ScCu4Al", "space_group": "F-43m", "share_of_atoms": 0.75, "formation_energy_eV_per_atom": -0.309, "structure_is_by_analogy": true}, {"formula": "Cu", "share_of_atoms": 0.25}], "energy_above_that_mixture_meV_per_atom": 106}, "notes_on_the_results": {"notes": ["No lower state came from starting with parallel spins."]}, "run_times": {"relaxation_and_ground_state": ["The learned potential PET-MAD, first guess at the structure, which DFT may not use (8 atoms): 12 s on 4 vCPUs (AMD EPYC).", "r²SCAN single point, 5 runs (8 atoms): from 7 s (5×5×5 k-mesh, spin-polarised) to 17 s (864 k-points) on 4 vCPUs (Intel Xeon), summing to 56 s.", "r²SCAN relaxation (8 atoms, 432 k-points, 5 steps): 16 s on 4 vCPUs (Intel Xeon).", "r²SCAN single point with band energies (8 atoms, 432 k-points, bands at 121 k-points): 10 s on 4 vCPUs (Intel Xeon).", "Together these used 6.3 vCPU-minutes."]}}